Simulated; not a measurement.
{"formula": "Mg14MnVO16", "space_group": "P4/mmm", "property": "magnetic ground state among collinear orders", "method": {"name": "r²SCAN+U (U = 1.7 eV on Mn and 1 eV on V)", "program": "dft", "known_error": "On oxides and halides with a U in our tests, it told rightly whether a magnet has a net moment or is an antiferromagnet in 158 of 184, missed measured ordered moments by 0.3 μB on average, and gave an order to 10 of 11 that really have none. Its competing phases and elements may have used any of our builds. Put on one zero, their energies agreed within 0.13 meV per atom in nine of ten, but about one magnetic run in fifty ended in another state."}, "notes": ["The moments are spins alone, and a site's is that within a sphere whose radius is about 0.4 of its atom's shortest bond.", "A label such as O5 counts that element's sites, in the structure's order.", "In our tests on oxides, the gap in r²SCAN with a U missed measured ones by 0.5 eV on average, and was about as often too wide as too narrow."], "caution": "Some of these results are doubtful; see the notes after them.", "values": {"magnetic_order": "antiferromagnetic", "kind_of_order_is_decided_in_this_method": true, "net_moment_μB_per_formula_unit": 0.0, "site_moments_μB": {"Mn": [4.15, -4.15], "V": [2.2, -2.2], "O5": [0.04, -0.04]}, "list_of_orders": [{"order": "the ground state's order (spins opposed in all of the Mn–Mn pairs at 4.24 Å, all of the V–V pairs at 4.24 Å and all of the Mn–V pairs at 5.98 Å)", "energy_meV_per_magnetic_atom": -33}, {"order": "spins opposed in all of the Mn–Mn pairs at 4.24 Å, all of the V–V pairs at 4.24 Å and half of the Mn–V pairs at 5.98 Å", "energy_meV_per_magnetic_atom": -33}, {"order": "spins opposed in all of the Mn–Mn pairs at 4.24 Å, all of the V–V pairs at 4.24 Å and none of the Mn–V pairs at 5.98 Å", "energy_meV_per_magnetic_atom": -33}, {"order": "Mn opposed to V (spins opposed in none of the Mn–Mn pairs at 4.24 Å, none of the V–V pairs at 4.24 Å and all of the Mn–V pairs at 5.98 Å)", "energy_meV_per_magnetic_atom": -0.8}, {"order": "parallel spins", "energy_meV_per_magnetic_atom": 0}]}, "structure": {"cell": {"a": 8.465, "c": 4.233}, "sites": [["Mg", "2e", 0, 0.5, 0.5], ["Mg", "4k", 0.2506, 0.2506, 0.5], ["Mg", "4l", 0.2521, 0, 0], ["Mg", "4n", 0.2492, 0.5, 0], ["Mn", "1b", 0, 0, 0.5], ["V", "1d", 0.5, 0.5, 0.5], ["O", "1a", 0, 0, 0], ["O", "1c", 0.5, 0.5, 0], ["O", "2f", 0, 0.5, 0], ["O", "4j", 0.25, 0.25, 0], ["O", "4m", 0.2568, 0, 0.5], ["O", "4o", 0.2462, 0.5, 0.5]], "relaxed_in": "r²SCAN+U (U = 1.7 eV on Mn and 1 eV on V)", "starting_structure": "a calculated one from the Materials Project"}, "ground_state": {"method": "r²SCAN+U", "program": "dft", "energy_above_hull_meV_per_atom": 20}, "notes_on_the_results": {"notes": ["By their coarse meshes of k-points, the list's energies can be several meV off.", "The lowest calculated mixture of competing phases rests on the fitted energy of Mn, with which that metal's compounds are usually off by 0.1 eV for each of its atoms, and seldom by over 0.3. Alloys and other metal-rich compounds of Mn are left out in r²SCAN+U, and one of them might lower the mixture.", "Spins are opposed in all of the Mn–Mn pairs at 4.23 Å and in all of the V–V pairs at 4.23 Å. The pairs that O bridges at over 140° are Mn–O–Mn at 4.23 Å (180°), all opposed; and V–O–V at 4.23 Å (180°), all opposed.", "This is the lowest state found from eight collinear starts. The list's distances and energies, per Mn or V atom, are from rougher runs with fewer k-points, on the structure relaxed from parallel spins. With the two compared states relaxed and with the full k-points, this state lies 34 meV per Mn or V atom below parallel spins. The list leaves out further states, from −19.9 up."]}}